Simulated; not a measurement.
{"title": "BH₃(g) + H* → BH₂* + H₂(g), at a surface Ge atom next to Si on H-covered Si(001)-2×1", "sort": "exchange with a surface group", "process": "epitaxy on Si from the vapour, or its doping, pretreatment or contamination", "equation": "BH₃(g) + H* → BH₂* + H₂(g)", "surface": "H-covered Si(001)-2×1: rows of dimers, eight to a cell. Each dangling bond bears H. The site is the two atoms of one dimer (Ge and Si), which each bear H. The step takes place at the first of those two atoms. In the equation, * marks a group on the surface.", "molecules": ["borane"], "series": [{"series": "exchange with a surface group, as the reaction changes (crystal: Si; face: (001)-2×1; cover of the other sites: H; at a surface Ge atom next to Si)", "what_changes": "the reaction", "here": "BH₃(g) + H* → BH₂* + H₂(g)"}, {"series": "exchange with a surface group, as the site's atoms change (reaction: BH₃(g) + H* → BH₂* + H₂(g); crystal: Si; face: (001)-2×1; cover of the other sites: H)", "what_changes": "the site's atoms", "here": "at a surface Ge atom next to Si"}], "method": {"slab": "The slab has 7 atomic layers, and was built at the bulk's r²SCAN+rVV10 lattice constants. Its lowest two layers are held, as is the underside's ending of H. The top's reconstruction and cover were chosen, and weren't tested against others. For this record DFT relaxed all but the 64 held atoms of the slab's 160 (GeSi₁₁₁H₄₈), in a periodic cell of 15.37 by 15.37 Å at 90° (2.36 nm²) that is 25 Å high.", "dft": "Plane-wave PAW DFT in our DFT code, with a cutoff of 510 eV (around which the plane waves fade out), the single k-point (0.25, 0.25), Gaussian smearing of 0.02 eV and a dipole correction. Each gas is one molecule in a box, at the same cutoff. Structures were converged on r²SCAN+rVV10's own forces, to 0.03 eV/Å unless a doubt says otherwise, by our optimiser, in which a learned potential only chooses the next point. Each energy is then a single point with a search for lower electronic states, magnetic ones included. The values in HSE06-D3(BJ), rev-vdW-DF2, RPBE and ωB97M-V are such single points on r²SCAN+rVV10's structures, and not those methods' own minima or saddles. RPBE has no dispersion term, so can put a state that dispersion binds, as it does a large adsorbed molecule, far too high.", "search": "Paths were searched with the potential PET-MAD (PET-MAD-S 1.6, learned from r²SCAN without spin), with D3(BJ) added. From 1 choice of reacting atoms it relaxed 240 poses with the bonds half made, tried to climb from 13 of them to saddles, and drove the bonds from 78 other starts, and found 0 paths. A path, or another reaction altogether, may exist.", "zero_point_terms": "They are harmonic, from the vibrations of 10 atoms at and around the reacting bonds, with all the others held. Each is for r²SCAN+rVV10's own states, and needn't suit a method whose value is between others."}, "known_errors": ["This sort of step hasn't been checked against measurements. Where 17 of our saddles' energies from the gas were set against experiments, mostly for small molecules on silicon and metals, r²SCAN+rVV10 was off by 0.38 eV on average (70% of their mean size), and too low in 16. On the same structures the error was 0.30 eV (55%) in rev-vdW-DF2, 0.28 eV (51%) in RPBE.", "In 94 random steps of this kind, a second search with two to four times the tries found a path more than 0.1 eV lower, or one with no barrier, in 6, where barriers averaged 1.0 eV. Six slower ones hadn't ended, and neither search can find a mechanism that wasn't among its routes.", "On our structures, mostly of non-metals, VASP's single points repeated 133 of r²SCAN+rVV10's barriers to 0.008 eV on average (1% of their mean size), and 159 reaction energies to 0.012 eV (1%). A finer k-mesh moved such values by under 0.01 eV on average (under 1%), and by 0.17 eV at most.", "Energies are electronic ones, extrapolated to no smearing, with no zero-point, thermal or entropy terms and no spin–orbit coupling. They hold for this slab and coverage, and the slab's size wasn't varied for this case."], "reacting_bonds": {"where_the_product's_search_began": "the two bonds swap partners", "bonds_to_form": ["B161–Ge11", "H162–H159"], "bonds_to_break": ["B161–H162", "Ge11–H159"]}, "outcome": "No path for this step was found, so the barrier is unknown. One search ended thus: “The search with the potential found no path.” The product is the lowest that a separate search with the potential found, relaxed by DFT.", "values": [{"quantity": "barrier", "definition": "No path was found.", "eV": null}, {"quantity": "reaction energy", "definition": "The energy of the products apart less that of the reactants apart. It's negative where the step releases energy.", "eV": {"r²SCAN+rVV10": -0.14, "HSE06-D3(BJ)": -0.15, "rev-vdW-DF2": -0.22, "RPBE": 0.05, "ωB97M-V": 0.04}, "agreement": "The slab's 4 methods with dispersion disagree on the sign, and span 0.26 eV, or 186% of r²SCAN+rVV10's value. RPBE, without dispersion, has the opposite sign to r²SCAN+rVV10.", "zero_point_term_to_add_eV": {"r²SCAN+rVV10": -0.07}}], "states": {"about": "All of these are r²SCAN+rVV10's, unless a key names another method. An atom's number is its place in the cell, and a bonded neighbour is any atom within about 1.3 times the sum of the covalent radii, which at a saddle can be a mere contact. Stiff vibrations are the harmonic ones above 1300 cm⁻¹, of the atoms around the reacting bonds alone. Bader's charges are left out where their basins were doubtful, and on a slab with covalent bonds between like atoms, where their signs can mislead. Löwdin's are on another scale, and are too positive by the electrons that their orbitals miss, as their mean shows. A slab's gap and edges are those of the whole thin slab at its k-points, surface states and underside included, so they aren't the material's own. Those points omit Γ, so they can overstate even the slab's gap, and serve only to compare states. Where a molecule has no bound empty level, its LUMO is a state of its box. The dipole is the whole cell's, and is positive where its positive end is on top.", "in_order": [{"state": "the surface before the step", "is": "a minimum", "lengths_Å": {"Ge11–H159": 1.54}, "stiff_vibrations_per_cm": [2064, 2160], "bonded_neighbours_Å": {"Ge11": "H159 1.54, Si23 2.39, Si27 2.39, Si12 2.45", "H159": "Ge11 1.54"}, "loewdin_charges_e": {"Ge11": 0.03, "H159": -0.01, "mean of all atoms": 0.04}, "gap_eV": {"r²SCAN+rVV10": 1.98, "HSE06-D3(BJ)": 2.44}, "band_edges_from_the_vacuum_eV": {"r²SCAN+rVV10": {"highest_filled": -5.37, "lowest_empty": -3.39}, "HSE06-D3(BJ)": {"highest_filled": -5.62, "lowest_empty": -3.18}}, "dipole_e_Å": 0.21}, {"state": "the arriving gas", "is": "a molecule of BH₃", "lengths_Å": {"B161–H162": 1.19}, "stiff_vibrations_per_cm": [2560, 2691, 2692], "bonded_neighbours_Å": {"B161": "H163 1.19, H164 1.19, H162 1.19", "H162": "B161 1.19"}, "loewdin_charges_e": {"B161": 0.02, "H162": 0.06, "mean of all atoms": 0.05}, "homo_lumo_gap_eV": {"r²SCAN+rVV10": 6.27, "HSE06-D3(BJ)": 7.17}}, {"state": "the surface after the step", "is": "a minimum", "lengths_Å": {"B161–Ge11": 1.96}, "stiff_vibrations_per_cm": [2160, 2549, 2671], "bonded_neighbours_Å": {"Ge11": "B161 1.96, Si23 2.37, Si12 2.43, Si27 2.62", "B161": "H164 1.19, H163 1.20, Ge11 1.96, Si27 2.32"}, "loewdin_charges_e": {"Ge11": 0.19, "B161": -0.43, "mean of all atoms": 0.04}, "gap_eV": {"r²SCAN+rVV10": 1.86, "HSE06-D3(BJ)": 2.32}, "band_edges_from_the_vacuum_eV": {"r²SCAN+rVV10": {"highest_filled": -5.42, "lowest_empty": -3.56}, "HSE06-D3(BJ)": {"highest_filled": -5.67, "lowest_empty": -3.35}}, "dipole_e_Å": 0.12, "other_bonds_since_the_reactants": "Si27–B161 formed"}, {"state": "the leaving gas", "is": "a molecule of H₂", "lengths_Å": {"H162–H159": 0.74}, "stiff_vibrations_per_cm": [4424], "bonded_neighbours_Å": {"H159": "H162 0.74", "H162": "H159 0.74"}, "loewdin_charges_e": {"H159": 0.04, "H162": 0.04, "mean of all atoms": 0.04}, "homo_lumo_gap_eV": {"r²SCAN+rVV10": 10.91, "HSE06-D3(BJ)": 11.48}}]}, "structures": {"about": "Positions in Å of the reacting groups and the atoms that hold them, with the vacuum along +z. The slab is periodic in its plane, so two bonded atoms may be printed a cell apart. The minima and saddles are r²SCAN+rVV10's.", "the surface before the step": "Ge11 8.40 7.69 15.02; Si12 10.85 7.69 14.99; Si23 7.79 5.74 13.76; Si27 7.79 9.63 13.76; H159 7.85 7.69 16.46", "the surface after the step": "Ge11 8.49 7.50 15.14; Si12 10.91 7.65 15.00; Si23 7.81 5.73 13.71; Si27 7.73 9.66 13.87; B161 7.29 8.80 15.99; H163 6.11 8.63 15.87; H164 7.75 9.54 16.80"}, "run_times": ["relaxations with the learned potential PET-MAD and D3(BJ) (160 atoms): 20 s on 8 vCPUs (Intel Xeon).", "search for the step's paths with the learned potential PET-MAD and D3(BJ), 2 runs (164 atoms): 6,103 to 8,915 s each on 16 vCPUs (AMD EPYC).", "search for the lowest product with the learned potential PET-MAD and D3(BJ) (164 atoms): 283 s on 16 vCPUs (AMD EPYC).", "r²SCAN+rVV10 relaxation in our DFT code, with the learned potential PET-MAD choosing the steps, 2 runs (160 to 162 atoms): 55 to 144 s each on 16 vCPUs (AMD EPYC).", "r²SCAN+rVV10 single point in our DFT code, with a search for lower electronic states, 2 runs (160 to 162 atoms): 116 to 155 s each on 16 vCPUs (AMD EPYC, Intel Xeon).", "r²SCAN+rVV10 relaxation of a molecule in our DFT code, with the learned potential PET-MAD choosing the steps, 2 runs (2 to 4 atoms): 10 to 18 s each on 8 vCPUs (AMD EPYC).", "r²SCAN+rVV10 single point of a molecule in our DFT code, with a search for lower electronic states, 2 runs (2 to 4 atoms): 20 to 23 s each on 8 vCPUs (AMD EPYC).", "rev-vdW-DF2 single point of a molecule in our DFT code, with a search for lower electronic states, 2 runs (2 to 4 atoms): 9 to 14 s each on 8 vCPUs (AMD EPYC).", "RPBE single point of a molecule in our DFT code, with a search for lower electronic states, 2 runs (2 to 4 atoms): 6 to 9 s each on 8 vCPUs (AMD EPYC).", "HSE06-D3(BJ) single point of a molecule in our DFT code, with a search for lower electronic states, 2 runs (2 to 4 atoms): 12 to 15 s each on 8 vCPUs (AMD EPYC).", "ωB97M-V single point of a molecule in our DFT code, with a search for lower electronic states, 2 runs (2 to 4 atoms): 25 to 38 s each on 8 vCPUs (AMD EPYC).", "rev-vdW-DF2 single point in our DFT code, with a search for lower electronic states, 2 runs (160 to 162 atoms): 77 to 78 s each on 16 vCPUs (AMD EPYC).", "RPBE single point in our DFT code, with a search for lower electronic states, 2 runs (160 to 162 atoms): 61 to 75 s each on 16 vCPUs (AMD EPYC).", "HSE06-D3(BJ) single point in our DFT code, with a search for lower electronic states, 2 runs (160 to 162 atoms): 20 to 28 s each on one H200.", "ωB97M-V single point in our DFT code, with a search for lower electronic states, 2 runs (160 to 162 atoms): 63 to 67 s each on one H200.", "r²SCAN+rVV10 force constants by finite differences in our DFT code, 2 runs (160 to 162 atoms): 520 to 738 s each on 16 vCPUs (AMD EPYC).", "r²SCAN+rVV10 force constants by finite differences in our DFT code, 2 runs (2 to 4 atoms): 34 to 39 s each on 8 vCPUs (AMD EPYC)."]}